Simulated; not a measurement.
{"material": "Pm-3m HfRu(100) on I4/mcm Ir₃Si(001)", "family": "joints between two conductors", "design": {"substrate": "Ir3Si", "film": "HfRu", "fit": 1}, "method": "One abrupt interface between two stoichiometric slabs in vacuum, at 0 K, with the film strained to the substrate. Indices are on the axes of each space group's standard setting. Each crystal was relaxed beforehand in r²SCAN+rVV10 in VASP. The learned potential PET-MAD ranked its faces and endings, and with D3 chose the arrangement, and but for magnetic metals and some other magnets set the film's thinning and inner displacements and each slab's far face, which DFT holds as they are. r²SCAN+rVV10 in our DFT code (PAW, 480 eV, dipole correction) relaxed up to 6 Å on each side of the interface, and the same atoms of each slab alone, for up to three pairs of endings. The values are those of the pair with the highest work of separation less the cost of its two cuts, which is the potential's less what the bare slabs gain in DFT.", "check_against_measurements": {"summary": "The works were compared with published values for 30 pairs. The 6 pairs of solid elements, whose values rest on estimated surface energies, were 0.27 J/m² off (root mean square), but the 24 of a metal on a carbide, nitride or boride, mostly measured as liquid drops and then raised by 28% (the median by which the solid metals' calculated surface energies exceed their liquids' measured surface tensions), were 1.3 J/m² too high on average, and their differences hardly beat predicting none (1.15 against 1.26 J/m²). The work functions of 41 faces, nearly all of elements, were 0.31 eV off, and 0.11 eV too low on average. Works between other compounds, and the distance, are unchecked. About a fifth of the library was added after this comparison: most of its magnets, ordered alloys and semimetals, every crystal of over 24 atoms, and those with Pr, Nd or a noble gas.", "properties": {"work of separation": {"bar": "missed, with an error in a change of 1.18 J/m², against a bar of 0.45 and 1.44 for predicting no change", "least_change_taken_as_resolved": "1.45 J/m²"}, "contact potential": {"bar": "missed, with an error in a change of 0.41 eV, against a bar of 0.30 and 0.82 for predicting no change", "least_change_taken_as_resolved": "0.45 eV"}}}, "warnings": ["Nothing tests how far the two crystals would react in time, or whether this interface could be grown. Other faces, endings or oxygen contents can give very different values."], "substrate": {"formula": "Ir3Si", "space_group": "I4/mcm", "lattice_lengths_A": [5.228, 5.228, 7.962], "face": "(001)", "cells_in_the_ending": 1, "outer_planes_before_relaxing": "Ir₄, Ir₂Si₂ at 2.0 Å", "on_the_relaxed_bare_face": "each element's outermost atom lies at a depth of 0.0 Å for Ir and 1.9 Å for Si", "bare_work_function_eV": 5.35}, "film": {"formula": "HfRu", "space_group": "Pm-3m", "lattice_lengths_A": [3.219, 3.219, 3.219], "face": "(100)", "cells_in_the_ending": 1, "outer_planes_before_relaxing": "Hf, Ru at 1.6 Å", "on_the_relaxed_bare_face": "each element's outermost atom lies at a depth of 0.0 Å for Hf and 1.4 Å for Ru", "note": "The lattice lengths are the unstrained crystal's, and the bare levels the strained film's.", "bare_work_function_eV": 4.21}, "fit": "5 cells of HfRu(100) on 2 of Ir₃Si(001), with [02-1] along [110], in 54.7 Å² and 88 atoms; the film is strained by +2.7% and +2.7% in the plane and −0.9% along its normal", "values": {"work_of_separation_J_per_m2": 5.75, "shortest_distance_across_A": 2.66, "contact_potential_eV": -1.14}, "standard_errors": {}, "definitions": {"work_of_separation_J_per_m2": "The energy to part the interface into two relaxed slabs, with the film still strained.", "shortest_distance_across_A": "The shortest distance between an atom of the substrate and one of the film.", "contact_potential_eV": "The film's work function less the substrate's, on the bare faces that join."}, "search": ["the learned potential PET-MAD, with D3's dispersion, relaxed 32 placings of 4 pairs of endings, and has a work of separation of 5.91 J/m² for this one", "Ir₃Si ends, before relaxing and in one cell of its face, in Ir₄, Ir₂Si₂ at 2.0 Å", "HfRu ends, before relaxing and in one cell of its face, in Hf, Ru at 1.6 Å"], "other_endings": ["in the same DFT with Ir₃Si ending in Ir₂Si₂, Ir₄ at 2.0 Å, which ranks 0.59 J/m² behind: contact potential −0.77 eV and work of separation 5.13 J/m², with a bare work function of 4.98 eV for Ir₃Si and Hf–Ir nearest across (its joined cell's furthest atom, of Ir, moved 2.41 Å; less sure, for a rearranged joined cell and the start of a reaction or of mixing)", "in the same DFT with HfRu ending in Ru, Hf at 1.6 Å, which ranks 1.15 J/m² behind: contact potential −1.32 eV and work of separation 4.61 J/m², with a bare work function of 4.03 eV for HfRu and Ru–Ir nearest across (its joined cell's furthest atom, of Ru, moved 0.25 Å)"], "bonding": "shortest distance across 2.66 Å (Hf–Ir, the film's atom first); contacts within 1.17 times their covalent radii and 0.7 Å of both atoms' shortest: Hf–Ir 29.3 per nm² at 2.66–2.89 Å", "structure": {"cell_A": [[5.228, 5.228, 0.0], [-5.228, 5.228, 0.0], [0.0, 0.0, 38.4]], "symbols": "Ir Ir Si Si Ir Ir Ir Ir Ir Ir Si Si Ir Ir Ir Ir Ir Ir Si Si Ir Ir Ir Ir Ir Ir Si Si Ir Ir Ir Ir Ir Ir Si Si Ir Ir Ir Ir Ir Ir Si Si Ir Ir Ir Ir Ru Hf Ru Hf Ru Hf Ru Hf Ru Hf Ru Hf Ru Hf Ru Hf Ru Hf Ru Hf Ru Hf Ru Hf Ru Hf Ru Hf Ru Hf Ru Hf Ru Hf Ru Hf Ru Hf Ru Hf", "substrate_atoms": 48, "positions_from_the_learned_potential_A": [[-2.61, 7.84, 7.65], [-0.0, 10.45, 7.65], [-2.61, 5.23, 7.61], [0.0, 2.61, 7.61], [-0.98, 6.86, 9.62], [0.98, 3.59, 9.63], [3.59, 4.24, 9.63], [-3.59, 6.21, 9.62], [-5.22, 5.23, 11.6], [-2.61, 7.84, 11.6], [-0.0, 2.61, 11.6], [-2.62, 5.23, 11.6], [1.64, 4.25, 13.58], [-1.64, 6.21, 13.58], [0.98, 1.64, 13.58], [-0.98, 8.82, 13.58], [2.62, 2.62, 15.59], [0.0, 10.45, 15.57], [-2.59, 5.2, 15.55], [-0.02, 2.59, 15.55], [-0.95, 6.92, 17.56], [0.96, 3.54, 17.57], [3.54, 4.27, 17.57], [-3.53, 6.19, 17.56], [-2.61, 2.61, 7.65], [-0.0, 5.22, 7.65], [2.62, 5.23, 7.61], [0.0, 7.84, 7.61], [-0.98, 1.63, 9.62], [0.98, 8.82, 9.63], [-1.63, 4.24, 9.63], [1.63, 6.21, 9.62], [0.0, 5.23, 11.6], [2.61, 7.84, 11.6], [-0.0, 7.84, 11.6], [2.61, 5.23, 11.6], [-3.59, 4.25, 13.58], [3.59, 6.2, 13.58], [0.97, 6.86, 13.58], [-0.98, 3.59, 13.58], [2.61, 7.84, 15.54], [0.0, 5.23, 15.57], [2.58, 5.26, 15.55], [0.04, 7.88, 15.55], [-0.97, 1.62, 17.55], [0.97, 8.84, 17.57], [-1.62, 4.26, 17.55], [1.62, 6.2, 17.57], [-3.66, 4.69, 30.79], [0.52, 1.56, 29.52], [-3.66, 4.7, 27.8], [0.52, 1.56, 26.28], [-3.66, 4.7, 24.63], [0.51, 1.57, 23.05], [-3.68, 4.69, 21.45], [0.49, 1.7, 19.8], [-0.53, 3.65, 30.79], [-1.57, 5.74, 29.52], [-0.53, 3.65, 27.8], [-1.57, 5.74, 26.28], [-0.53, 3.66, 24.63], [-1.57, 5.74, 23.05], [-0.54, 3.67, 21.45], [-1.71, 5.71, 19.8], [0.52, 6.79, 30.79], [-0.53, 8.88, 29.52], [0.52, 6.79, 27.8], [-0.53, 8.88, 26.28], [0.52, 6.79, 24.63], [-0.52, 8.88, 23.05], [0.53, 6.78, 21.46], [-0.49, 8.74, 19.8], [3.66, 5.74, 30.79], [2.61, 7.83, 29.52], [3.66, 5.74, 27.8], [2.61, 7.84, 26.28], [3.66, 5.75, 24.63], [2.61, 7.84, 23.01], [3.67, 5.76, 21.46], [2.61, 7.84, 19.65], [-2.62, 7.83, 30.79], [1.57, 4.7, 29.52], [-2.62, 7.83, 27.8], [1.56, 4.7, 26.28], [-2.62, 7.83, 24.63], [1.56, 4.71, 23.05], [-2.62, 7.83, 21.48], [1.71, 4.73, 19.8]], "relaxed_positions_A": [[-2.61, 7.84, 7.65], [-0.0, 10.45, 7.65], [-2.61, 5.23, 7.61], [0.0, 2.61, 7.61], [-0.98, 6.86, 9.62], [0.98, 3.59, 9.63], [3.59, 4.24, 9.63], [-3.59, 6.21, 9.62], [-5.22, 5.23, 11.6], [-2.61, 7.84, 11.6], [-0.0, 2.61, 11.6], [-2.62, 5.23, 11.6], [1.65, 4.26, 13.58], [-1.65, 6.19, 13.58], [0.97, 1.65, 13.58], [-0.97, 8.8, 13.58], [2.62, 2.61, 15.6], [0.0, 10.45, 15.59], [-2.58, 5.19, 15.56], [-0.03, 2.58, 15.56], [-0.96, 6.92, 17.57], [0.96, 3.53, 17.57], [3.54, 4.26, 17.57], [-3.53, 6.19, 17.57], [-2.61, 2.61, 7.65], [-0.0, 5.22, 7.65], [2.62, 5.23, 7.61], [0.0, 7.84, 7.61], [-0.98, 1.63, 9.62], [0.98, 8.82, 9.63], [-1.63, 4.24, 9.63], [1.63, 6.21, 9.62], [0.0, 5.23, 11.6], [2.61, 7.84, 11.6], [-0.0, 7.84, 11.6], [2.61, 5.23, 11.6], [-3.58, 4.26, 13.58], [3.58, 6.19, 13.58], [0.96, 6.87, 13.58], [-0.96, 3.58, 13.58], [2.61, 7.84, 15.57], [0.0, 5.23, 15.59], [2.58, 5.26, 15.56], [0.04, 7.88, 15.56], [-0.97, 1.61, 17.58], [0.98, 8.84, 17.58], [-1.61, 4.25, 17.58], [1.61, 6.2, 17.58], [-3.66, 4.69, 30.71], [0.52, 1.56, 29.44], [-3.66, 4.7, 27.71], [0.52, 1.56, 26.2], [-3.66, 4.7, 24.57], [0.52, 1.56, 23.01], [-3.69, 4.69, 21.41], [0.49, 1.76, 19.8], [-0.52, 3.65, 30.71], [-1.57, 5.74, 29.44], [-0.52, 3.65, 27.71], [-1.57, 5.74, 26.2], [-0.53, 3.65, 24.57], [-1.57, 5.74, 23.01], [-0.54, 3.68, 21.41], [-1.77, 5.71, 19.8], [0.52, 6.78, 30.71], [-0.52, 8.88, 29.44], [0.52, 6.79, 27.71], [-0.52, 8.88, 26.2], [0.52, 6.79, 24.57], [-0.52, 8.88, 23.01], [0.53, 6.76, 21.41], [-0.49, 8.68, 19.8], [3.66, 5.74, 30.71], [2.61, 7.83, 29.44], [3.66, 5.74, 27.71], [2.61, 7.84, 26.2], [3.66, 5.74, 24.57], [2.61, 7.84, 22.99], [3.69, 5.76, 21.41], [2.61, 7.83, 19.74], [-2.61, 7.83, 30.71], [1.57, 4.7, 29.44], [-2.61, 7.83, 27.71], [1.57, 4.7, 26.2], [-2.62, 7.84, 24.58], [1.57, 4.7, 23.01], [-2.62, 7.83, 21.46], [1.77, 4.73, 19.8]], "largest_force_eV_per_A": 0.038}, "run_times": ["structure search with the learned potential PET-MAD and D3 (88 atoms): 133 s on 16 vCPUs (Intel Xeon).", "r²SCAN+rVV10 relaxation of a slab in our DFT code, 7 runs (40 to 88 atoms): 80 to 290 s each on 16 vCPUs (Intel Xeon).", "r²SCAN+rVV10 single point of a slab in our DFT code, 7 runs (40 to 88 atoms): 38 to 358 s each on 16 vCPUs (Intel Xeon)."]}